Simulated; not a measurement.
{"material": "amorphous La₀.₈Si₀.₂O₁.₆ on monolayer WS₂", "family": "amorphous insulators on monolayer channels", "design": {"channel": "WS2", "host": "La", "guest": "Si", "share": 0.2, "nitrogen": 0}, "what": "one periodic stack of amorphous La₀.₈Si₀.₂O₁.₆ and monolayer WS₂, with two interfaces", "formula": "La32W12H8O68S24Si8", "method": "A stack is periodic, with one perfect trigonal prismatic sheet of 12 formula units between the two faces of a film of the insulator. The film was melted and quenched alone by the learned potential PET-MAD, with every mass set to 25 u, and four hydrogens on each face, which extra anions balance (two H₂O in an oxide). Restraints kept it within 21 Å, the anions apart, and each hydrogen on an anion near its face. That potential, with D3's dispersion, laid the sheet on the film and set the stack's height. Then r²SCAN+rVV10 relaxed its atoms for up to about eight steps at Γ, and r²SCAN at one other k-point lined up the sheet and the film's middle by the potentials at their atoms. The insulator's edges are medians over 6 cells of the glass alone, which PET-MAD quenched and r²SCAN relaxed. They are from PBE0 with 1/ε∞ of exact exchange, in one snapshot of PET-MAD's zero-point and 300 K vibrations. The sheet is cut from the 2H crystal, as r²SCAN+rVV10 relaxes that. Its edges are the free sheet's in HSE06, each moved as spin–orbit coupling moves r²SCAN's. The code is our DFT code, but for the crystal, the spin–orbit shifts and the glass's ε∞, which are VASP's.", "check_against_measurements": {"summary": "This method failed its check, against 20 barriers for holes by photoemission on MoS₂ and WS₂ of one or more layers. A change of insulator was 1.31 eV off (root mean square), where 0.5 was allowed and predicting no change gives 1.28. The values were 1.0 eV off, and the worst, one each of TiO₂ and ZnO, 2.5 eV. Three changes of channel on silica were 0.95 eV off, against 0.57. Six conduction edges by internal photoemission were from 0.4 eV too low to 1.4 eV too high. These figures are from before hydrogen was tethered to the anions in the melt. The channel's gap, which the barrier for electrons subtracts, is unchecked, as are the density, the permittivity and the bonds.", "properties": {}}, "caveats": ["The barriers rest on the dipoles of the film's faces, which the potential and the assumed amount of hydrogen set, and the standard errors leave that out. The potential feels no long-range field, and nothing keeps a film unpolarised. So a stack's barriers are for the film's middle, between faces whose own can differ by 2 eV. An insulator that is grown on a sheet may meet it quite differently, and its screening of the sheet's gap isn't included.", "A stack has a gap if r²SCAN gives it over 0.3 eV at its one k-point. The others are averaged in, and the mean is unsound if they are the majority.", "By our own rule, a cell is partly crystallised if its cations' strongest Bragg peak is over half a perfect crystal's. Glassy ones have 0.15 to 0.4 of it, and some lie between.", "The hybrid's gaps of these glasses can miss those of real films by about 2 eV either way. Silica's is 9.9 eV against a measured 8.9 (Afanas'ev and Stesmans, 2000).", "The quick quench leaves defects in some films, such as molecules of water, or silicon with under four anions."], "this_stack": {"electron_barrier_ev": 3.135, "hole_barrier_ev": 0.609, "r2scan_gap_at_one_k_point_ev": 1.482}, "mean_of_all_stacks": {"electron_barrier_ev": 3.402, "hole_barrier_ev": 0.341, "percent_with_a_gap": 100.0}, "partly_crystallised": false, "strongest_bragg_peak_of_the_cations": 0.438, "closest_pair_across_without_hydrogen": {"atoms": "S–O", "angstrom": 2.87}, "hydrogens_on_no_anion": 0, "oxygens_with_two_or_more_hydrogens": 0, "silicons_with_under_four_anions": 0, "quench_ps": 15.6, "structure_from_learned_potential": {"lattice_angstrom": [[10.97, 0.0, 0.0], [-5.485, 9.5, 0.0], [0.0, 0.0, 25.093]], "sites_fractional": [["W", 0.1571, 0.6703, 0.0626], ["S", 0.8243, 0.3378, 0.0002], ["S", 0.8224, 0.3357, 0.1246], ["W", 0.3235, 0.0041, 0.0612], ["S", 0.9898, 0.6718, 0.0027], ["S", 0.9898, 0.6708, 0.1254], ["W", 0.1558, 0.1701, 0.0619], ["S", 0.8241, 0.8364, 0.9995], ["S", 0.8195, 0.8367, 0.1229], ["W", 0.3234, 0.5042, 0.0613], ["S", 0.9898, 0.1707, 0.9996], ["S", 0.989, 0.1697, 0.1241], ["W", 0.4904, 0.8364, 0.0604], ["S", 0.1554, 0.5044, 0.0003], ["S", 0.1575, 0.5034, 0.1244], ["W", 0.4897, 0.3366, 0.0614], ["S", 0.1555, 0.0035, 0.0003], ["S", 0.1584, 0.0054, 0.1244], ["W", 0.6546, 0.6687, 0.0611], ["S", 0.3222, 0.3365, 0.999], ["S", 0.3235, 0.3379, 0.1235], ["W", 0.823, 0.0043, 0.061], ["S", 0.4891, 0.6688, 0.9983], ["S", 0.4895, 0.6704, 0.1232], ["W", 0.6566, 0.1705, 0.0613], ["S", 0.3212, 0.8358, 0.9988], ["S", 0.3259, 0.8381, 0.1224], ["W", 0.8219, 0.5023, 0.0629], ["S", 0.49, 0.1703, 0.9985], ["S", 0.4895, 0.1701, 0.1234], ["W", 0.9903, 0.8386, 0.0631], ["S", 0.6573, 0.5025, 0.9994], ["S", 0.6549, 0.5032, 0.1241], ["W", 0.9895, 0.3365, 0.0622], ["S", 0.6568, 0.0043, 0.9982], ["S", 0.6556, 0.0032, 0.1228], ["O", 0.9525, 0.5374, 0.9053], ["O", 0.3016, 0.8734, 0.2442], ["O", 0.8214, 0.7167, 0.6755], ["Si", 0.1168, 0.4473, 0.5048], ["O", 0.9962, 0.0953, 0.3974], ["La", 0.208, 0.9086, 0.8127], ["O", 0.9178, 0.8126, 0.3349], ["O", 0.8202, 0.1023, 0.7004], ["Si", 0.447, 0.4375, 0.5912], ["O", 0.0426, 0.9362, 0.4954], ["La", 0.8672, 0.1552, 0.4516], ["La", 0.1371, 0.7808, 0.53], ["O", 0.631, 0.7668, 0.3461], ["O", 0.6656, 0.7767, 0.8033], ["O", 0.8783, 0.5222, 0.807], ["La", 0.4013, 0.4896, 0.4714], ["O", 0.2016, 0.7098, 0.6278], ["La", 0.8345, 0.9585, 0.2987], ["O", 0.2361, 0.0613, 0.746], ["O", 0.1546, 0.411, 0.4451], ["O", 0.7508, 0.6062, 0.8718], ["O", 0.2656, 0.5509, 0.5337], ["O", 0.2727, 0.3313, 0.7192], ["O", 0.5987, 0.2304, 0.251], ["Si", 0.9767, 0.2138, 0.8534], ["O", 0.58, 0.3208, 0.3564], ["O", 0.4248, 0.8802, 0.8007], ["La", 0.809, 0.7803, 0.5067], ["O", 0.1256, 0.7128, 0.7259], ["La", 0.1726, 0.917, 0.6699], ["O", 0.6147, 0.0002, 0.6168], ["O", 0.7397, 0.3157, 0.5797], ["La", 0.4792, 0.3761, 0.8715], ["O", 0.3946, 0.1368, 0.8494], ["La", 0.0403, 0.7557, 0.2695], ["O", 0.4273, 0.7237, 0.4128], ["O", 0.8742, 0.6349, 0.4331], ["La", 0.5586, 0.9847, 0.7154], ["O", 0.8989, 0.542, 0.3166], ["O", 0.2163, 0.5351, 0.7005], ["O", 0.1985, 0.1124, 0.3198], ["O", 0.0957, 0.296, 0.6409], ["O", 0.9194, 0.198, 0.3036], ["O", 0.5537, 0.374, 0.4581], ["La", 0.0868, 0.5956, 0.3943], ["O", 0.4272, 0.0675, 0.671], ["O", 0.5141, 0.3611, 0.6255], ["La", 0.4619, 0.9629, 0.4425], ["O", 0.3383, 0.3286, 0.5472], ["Si", 0.2319, 0.4058, 0.6731], ["O", 0.6535, 0.1557, 0.4853], ["Si", 0.8158, 0.5018, 0.8673], ["O", 0.0616, 0.8386, 0.8892], ["La", 0.7682, 0.6399, 0.7644], ["O", 0.8697, 0.3444, 0.4075], ["O", 0.5596, 0.5874, 0.562], ["O", 0.032, 0.0154, 0.6568], ["La", 0.5803, 0.0924, 0.8572], ["La", 0.4262, 0.7407, 0.5973], ["La", 0.1063, 0.9501, 0.3991], ["O", 0.9681, 0.4786, 0.6649], ["O", 0.6268, 0.6656, 0.4391], ["O", 0.2351, 0.0009, 0.5827], ["La", 0.8572, 0.8798, 0.865], ["La", 0.7378, 0.5966, 0.3642], ["La", 0.4405, 0.6524, 0.7834], ["La", 0.8557, 0.3473, 0.7496], ["O", 0.0548, 0.3433, 0.8964], ["O", 0.2079, 0.5409, 0.33], ["La", 0.8591, 0.2107, 0.6105], ["La", 0.1093, 0.1137, 0.5669], ["La", 0.0521, 0.1177, 0.7464], ["O", 0.952, 0.8992, 0.2337], ["Si", 0.5936, 0.7764, 0.4077], ["La", 0.4658, 0.2718, 0.7263], ["O", 0.5125, 0.9915, 0.3466], ["O", 0.3561, 0.5078, 0.8619], ["O", 0.5243, 0.4632, 0.788], ["O", 0.0333, 0.5323, 0.4962], ["O", 0.3713, 0.1184, 0.411], ["O", 0.3719, 0.3603, 0.3916], ["O", 0.6833, 0.9252, 0.4374], ["O", 0.3948, 0.8831, 0.5372], ["La", 0.4042, 0.7656, 0.3093], ["O", 0.3658, 0.4905, 0.6326], ["La", 0.1497, 0.2926, 0.345], ["O", 0.0506, 0.1173, 0.8501], ["La", 0.7796, 0.8877, 0.6519], ["O", 0.6883, 0.3423, 0.8778], ["O", 0.9663, 0.8745, 0.788], ["La", 0.3889, 0.0867, 0.3038], ["O", 0.2057, 0.8158, 0.4452], ["La", 0.7772, 0.4104, 0.4868], ["La", 0.496, 0.1104, 0.5791], ["La", 0.7748, 0.5171, 0.6281], ["O", 0.81, 0.1043, 0.865], ["O", 0.001, 0.2833, 0.794], ["O", 0.1886, 0.8181, 0.3379], ["O", 0.7069, 0.4263, 0.7131], ["O", 0.6289, 0.1782, 0.7724], ["O", 0.8538, 0.981, 0.565], ["Si", 0.1243, 0.6088, 0.6798], ["La", 0.7799, 0.2946, 0.3182], ["O", 0.0116, 0.2917, 0.5308], ["O", 0.6115, 0.8652, 0.2498], ["Si", 0.4682, 0.2882, 0.4051], ["O", 0.8793, 0.6496, 0.5505], ["O", 0.5319, 0.7668, 0.6896], ["H", 0.6032, 0.2243, 0.2128], ["H", 0.6103, 0.8951, 0.2138], ["H", 0.9537, 0.9218, 0.1966], ["H", 0.3307, 0.8826, 0.2073], ["H", 0.2643, 0.4706, 0.8787], ["H", 0.0146, 0.6391, 0.9054], ["H", 0.1058, 0.8836, 0.9223], ["H", 0.0192, 0.4085, 0.8994]]}, "structure_after_r2scan": {"lattice_angstrom": [[10.97, 0.0, 0.0], [-5.485, 9.5, 0.0], [0.0, 0.0, 25.093]], "sites_fractional": [["W", 0.1246, 0.7031, 0.0634], ["S", 0.7938, 0.3711, 0.0027], ["S", 0.7924, 0.3701, 0.1278], ["W", 0.2931, 0.0386, 0.0625], ["S", 0.9559, 0.7032, 0.003], ["S", 0.9599, 0.7042, 0.1272], ["W", 0.1253, 0.2054, 0.064], ["S", 0.7927, 0.8709, 0.0014], ["S", 0.7917, 0.8703, 0.1269], ["W", 0.2931, 0.538, 0.0641], ["S", 0.9575, 0.2036, 0.0021], ["S", 0.9587, 0.2031, 0.1274], ["W", 0.4586, 0.8702, 0.0629], ["S", 0.1259, 0.5361, 0.0021], ["S", 0.1267, 0.5386, 0.127], ["W", 0.4584, 0.3705, 0.0643], ["S", 0.1242, 0.0386, 0.0015], ["S", 0.1283, 0.0395, 0.1255], ["W", 0.6254, 0.7044, 0.0641], ["S", 0.2923, 0.3712, 0.0012], ["S", 0.2921, 0.3712, 0.1268], ["W", 0.7925, 0.0371, 0.0643], ["S", 0.4592, 0.7034, 0.0009], ["S", 0.459, 0.7051, 0.1265], ["W", 0.6261, 0.2049, 0.0644], ["S", 0.2915, 0.8698, 0.0], ["S", 0.2916, 0.8717, 0.1241], ["W", 0.7921, 0.5365, 0.0651], ["S", 0.4611, 0.2061, 0.0009], ["S", 0.4575, 0.2031, 0.1263], ["W", 0.9585, 0.8708, 0.0647], ["S", 0.6259, 0.5369, 0.002], ["S", 0.6245, 0.5374, 0.1271], ["W", 0.9592, 0.3703, 0.0649], ["S", 0.6266, 0.0387, 0.0012], ["S", 0.6243, 0.036, 0.1262], ["O", 0.9717, 0.5547, 0.9115], ["O", 0.324, 0.8539, 0.2436], ["O", 0.7785, 0.6844, 0.6739], ["Si", 0.126, 0.4304, 0.5041], ["O", 0.9903, 0.0693, 0.3888], ["La", 0.2303, 0.9618, 0.8239], ["O", 0.9295, 0.7909, 0.3323], ["O", 0.8279, 0.0998, 0.7009], ["Si", 0.4459, 0.4252, 0.5914], ["O", 0.0464, 0.9267, 0.4942], ["La", 0.8812, 0.1357, 0.451], ["La", 0.1389, 0.7653, 0.5285], ["O", 0.6481, 0.7542, 0.3467], ["O", 0.6824, 0.7707, 0.7938], ["O", 0.8949, 0.5038, 0.8111], ["La", 0.4078, 0.4675, 0.47], ["O", 0.2036, 0.6979, 0.6228], ["La", 0.8548, 0.945, 0.2981], ["O", 0.2516, 0.0783, 0.745], ["O", 0.161, 0.3879, 0.4449], ["O", 0.7698, 0.607, 0.8702], ["O", 0.2761, 0.5378, 0.5313], ["O", 0.2999, 0.3601, 0.7242], ["O", 0.6048, 0.1982, 0.2474], ["Si", 0.9934, 0.205, 0.8552], ["O", 0.5888, 0.3032, 0.3545], ["O", 0.4245, 0.9214, 0.8043], ["La", 0.8109, 0.7689, 0.5075], ["O", 0.0564, 0.6589, 0.7103], ["La", 0.1816, 0.9045, 0.6756], ["O", 0.6191, 0.9901, 0.6177], ["O", 0.7271, 0.2965, 0.5759], ["La", 0.5123, 0.4006, 0.8733], ["O", 0.4204, 0.1673, 0.8557], ["La", 0.0529, 0.7362, 0.2697], ["O", 0.4399, 0.7069, 0.4124], ["O", 0.889, 0.6164, 0.4296], ["La", 0.5663, 0.9801, 0.7189], ["O", 0.9074, 0.5221, 0.3126], ["O", 0.1987, 0.5198, 0.6967], ["O", 0.2039, 0.0932, 0.3152], ["O", 0.1017, 0.2653, 0.6493], ["O", 0.9335, 0.1837, 0.2948], ["O", 0.5564, 0.3496, 0.4573], ["La", 0.0961, 0.5773, 0.3942], ["O", 0.4356, 0.0584, 0.6737], ["O", 0.5101, 0.3518, 0.6295], ["La", 0.4729, 0.9455, 0.4421], ["O", 0.3419, 0.3102, 0.5481], ["Si", 0.2357, 0.4002, 0.6737], ["O", 0.6741, 0.1397, 0.4809], ["Si", 0.8365, 0.5024, 0.8703], ["O", 0.0625, 0.8435, 0.8954], ["La", 0.8065, 0.6364, 0.7606], ["O", 0.8843, 0.3247, 0.4034], ["O", 0.5627, 0.572, 0.5619], ["O", 0.0287, 0.9862, 0.6598], ["La", 0.6028, 0.1048, 0.8557], ["La", 0.4323, 0.7324, 0.595], ["La", 0.1126, 0.9306, 0.3981], ["O", 0.9647, 0.4428, 0.6452], ["O", 0.6348, 0.6408, 0.4384], ["O", 0.2325, 0.9791, 0.5876], ["La", 0.8572, 0.8729, 0.8584], ["La", 0.7475, 0.5776, 0.3625], ["La", 0.4572, 0.6149, 0.7701], ["La", 0.8805, 0.3471, 0.744], ["O", 0.0745, 0.3377, 0.8979], ["O", 0.2209, 0.5249, 0.3288], ["La", 0.8585, 0.1998, 0.607], ["La", 0.1106, 0.0935, 0.5696], ["La", 0.0619, 0.1209, 0.7408], ["O", 0.964, 0.8781, 0.2281], ["Si", 0.6061, 0.7566, 0.4085], ["La", 0.4837, 0.2724, 0.7257], ["O", 0.5275, 0.9756, 0.3473], ["O", 0.3779, 0.5173, 0.8595], ["O", 0.5523, 0.4652, 0.7865], ["O", 0.0398, 0.5128, 0.4952], ["O", 0.3779, 0.0988, 0.408], ["O", 0.3789, 0.3412, 0.3891], ["O", 0.6957, 0.8995, 0.4422], ["O", 0.4012, 0.8749, 0.5362], ["La", 0.4203, 0.7481, 0.3105], ["O", 0.3596, 0.4809, 0.6294], ["La", 0.1578, 0.2771, 0.3419], ["O", 0.0697, 0.1108, 0.8501], ["La", 0.7766, 0.8773, 0.6536], ["O", 0.7091, 0.3479, 0.8872], ["O", 0.9845, 0.8756, 0.7847], ["La", 0.3975, 0.0656, 0.3047], ["O", 0.2146, 0.7998, 0.444], ["La", 0.7829, 0.3891, 0.483], ["La", 0.4932, 0.0959, 0.5809], ["La", 0.771, 0.5029, 0.6237], ["O", 0.8282, 0.0939, 0.8703], ["O", 0.0074, 0.2733, 0.7964], ["O", 0.2044, 0.8067, 0.3363], ["O", 0.7282, 0.418, 0.7103], ["O", 0.6567, 0.1864, 0.7732], ["O", 0.8564, 0.9661, 0.5661], ["Si", 0.1049, 0.5818, 0.6671], ["La", 0.7915, 0.2744, 0.3158], ["O", 0.0232, 0.2762, 0.5323], ["O", 0.6272, 0.8512, 0.2484], ["Si", 0.4751, 0.2692, 0.4028], ["O", 0.8857, 0.6387, 0.5491], ["O", 0.5181, 0.7557, 0.6892], ["H", 0.6141, 0.1685, 0.2124], ["H", 0.6254, 0.9073, 0.2192], ["H", 0.0301, 0.9569, 0.2068], ["H", 0.3682, 0.8726, 0.2091], ["H", 0.2822, 0.474, 0.873], ["H", 0.0287, 0.6577, 0.9088], ["H", 0.0999, 0.9018, 0.9268], ["H", 0.0435, 0.4065, 0.8983]]}, "definitions": "The barrier for holes is the channel's valence edge less the insulator's, and that for electrons is the insulator's conduction edge less the channel's. By our own rule, the glass's valence edge passes over one filled level for every 20 anions, which in oxides usually puts it 0.2 to 0.7 eV under the highest, and with nitrogen can put it further. Its conduction edge passes over up to as many empty levels that are spread over fewer than ten atoms.", "run_times": ["r²SCAN and HSE06 on the channel in our DFT code, 2 runs (3 to 12 atoms): 22 to 28 s each on 16 vCPUs (AMD EPYC, Intel Xeon).", "melt, quench and vibrations of the glass with PET-MAD, 6 runs (91 atoms): 763 to 1,144 s each on 4 vCPUs (Intel Xeon).", "r²SCAN relaxation of the glass in our DFT code, 6 runs (91 atoms): 180 to 575 s each on 16 vCPUs (AMD EPYC, Intel Xeon).", "levels of the glass in our DFT code, once with HSE06 and twice with dielectric-dependent PBE0, 6 runs (91 atoms): 192 to 446 s each on 16 vCPUs (AMD EPYC, Intel Xeon).", "melt and quench of the film with PET-MAD, 16 runs (116 atoms): 871 to 2,004 s each on 4 vCPUs (AMD EPYC, Intel Xeon).", "relaxation of the sheet on the film with PET-MAD and D3, 16 runs (152 atoms): 375 to 626 s each on 4 vCPUs (AMD EPYC).", "r²SCAN+rVV10 relaxation of the stack in our DFT code, 16 runs (152 atoms): 110 to 312 s each on 16 vCPUs (AMD EPYC, Intel Xeon)."]}